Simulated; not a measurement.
{"step": "Si3H8* → SiH3SiHSiH3* + H*", "covered_by": "N(CH3)2*, 5 in the cell, or 3.7 a nm²", "face": "Mo₃Si(110)", "about": "Part of a network of reactions for the thermal atomic layer deposition of Mo3Si on itself. The slab was cut from the crystal at rev-vdW-DF2's lattice (a = 4.891 Å), and is 6.7 Å thick, with its lowest 44% of atoms held and Si outermost. In rev-vdW-DF2 it had the lowest surface energy of 15 endings of 5 low-index faces that aren't polar, each in its smallest cell, at chemical potentials midway between those of the film's equilibria with its two neighbouring solids. In rev-vdW-DF2's tests of this slab with Cl, CO and an adatom, a finer k-mesh than the energies' moved an energy of adsorption by up to 0.008 eV (0.5%), a wider cell (where the site was the same) by 0.005 eV (0.3%), and more held layers by 0.05 eV (3.1%), where the percentages are of those energies' mean size.", "method": "Plane-wave PAW DFT in our DFT code. rev-vdW-DF2 made the structures and vibrations, from starts that learned potentials proposed, and r²SCAN+rVV10, optB88-vdW and RPBE are single points on those structures. optB88-vdW is close kin to rev-vdW-DF2, so their agreement shows little. RPBE has no dispersion, so it binds large fragments too weakly, to the slab and to each other. A star marks what is adsorbed. Energies are electronic, with no zero-point energy unless they say so. PET-MAD ran with D3 dispersion. The slab is Mo48Si24, with its lowest 32 atoms held, in a cell of 1.35 nm² by 25 Å, with a dipole correction. Its k-mesh is 2×2 shifted for structures and 3×3 shifted for energies, which are extrapolated from a Gaussian smearing of 0.2 eV. Each energy had a search for lower electronic states. rev-vdW-DF2's also tested for a magnet, and the other methods have spin only where it found one. In a bond or a structure the slab's atoms are marked (s) and the layer's (l), and z is from the slab's highest atom under the layer alone. Atoms count as bonded within 1.22 times the sum of their covalent radii plus 0.1 Å, and hollows of different stacking aren't told apart. Wavenumbers are with the slab held still, so by the reduced mass the stretch of a bond to one of its atoms is too low, by up to about half where that atom is much the lighter. The layer is held still too, so the stretch of a heavy atom's bond to one of its light atoms can be several times too low. The layer's copies are spectators, and whatever the equation names is added to them. Every structure has that same count, which stay whole on the slab but are arranged anew, and its energy is taken against the layer alone, as its own search arranged it, which needn't be the lowest way. What is added can squeeze the spectators into the rest of a small cell, which can cost more than on a wide face at this coverage. Only a metal atom that is added, bare or in a complex, may bond to spectators, and not if one of its ligands is their like. Any other bond to one counts as another species, and so as another step. Whether such a layer would form, or last at a process's temperature, isn't tested here. Each reactant and product is at its lowest found, in a cell of its own with the whole layer. But Si3H8* was sought by landing the free molecule, so a lower form may lie behind a barrier. A path may pass through such a form, and the values still count from the given one.", "the_layer_alone_in_rev-vdW-DF2": {"copies_by_their_bonds": {"N to 1 Mo and 1 Si": 3, "N to 1 Si": 2}}, "search": "The learned potential PET-MAD began 18 scans and 40 guesses with the bonds half made, tried tops in 64 further arrangements of the spectators, and refined the lowest. Another search began from a low pose of Si3H8* that DFT had relaxed. DFT tried only the lowest few paths, and a lower one may exist. Moves between sites, of the spectators too, are taken to be faster than the step.", "known_errors": ["Against 15 barriers of small molecules on Ru, Rh, Ir and NiAl, derived from measurements (three are those of functionals that match molecular beams, one of them RPBE), the mean absolute error was 0.41 eV (46% of the mean size) in rev-vdW-DF2, 0.50 (55%) in r²SCAN+rVV10, 0.35 (39%) in optB88-vdW and 0.16 (18%) in RPBE. On average rev-vdW-DF2 put the 7 from the gas 0.56 eV (77%) too low, the 5 splittings on the surface 0.29 eV (31%) too low and the 3 recombinations 0.28 eV (22%) too high. In rev-vdW-DF2, 29 differences between them of over 0.2 eV (0.87 on average) were 58% off, and 86% had the right sign. So rev-vdW-DF2 missed our pass mark (0.2 eV and 25%, with differences under 50% off and 85% right in sign). RPBE met it. Trends between faces are barely tested. No measured case had a halogen, a precursor or a large ligand, or was on Mo or a silicide.", "That check is of clean faces. Among spectators only two values were checked, water's binding among O on Ru and CO's barrier to burning among O on Rh (with 0.44 of a layer, against the measured 0.5), and the mean absolute error was 0.18 eV (20% of the mean size) in rev-vdW-DF2, 0.33 (37%) in r²SCAN+rVV10, 0.18 (21%) in optB88-vdW and 0.27 (30%) in RPBE. These are too few for a pass.", "A lower arrangement may exist. A fragment that is no step's reactant has seldom had such a start.", "Of 161 random states and tops on covered faces, a search twice as long from another seed found one lower by over 0.1 eV for 29 (18%), by 1.12 eV at most, and only a higher one for 25. It found one for 1 of the 2 that had none.", "In 14 random cases with no spin in the narrower cells, VASP's r²SCAN+rVV10 gave the saddles' heights over their two ends within 0.008 eV of this program's on average (1.0% of their mean size), and 0.04 eV at worst."], "outcome": "The top is a saddle that was converged on DFT's forces, with a negative curvature along its mode. DFT relaxations from its two sides gave the structures before and after it. Those could stop at 0.05 eV/Å, so either may be a shelf and no true minimum.", "top_above_the_reactants_eV": {"covered": {"rev-vdW-DF2": 0.1, "r²SCAN+rVV10": 0.05, "optB88-vdW": 0.17, "RPBE": 0.14, "range": "0.12 eV, 104% of their mean size (0.12 eV without RPBE)"}, "clean": {"rev-vdW-DF2": 0.43, "r²SCAN+rVV10": 0.39, "optB88-vdW": 0.49, "RPBE": 0.53}}, "top_above_the_free_molecule_eV": {"covered": {"rev-vdW-DF2": -1.43, "r²SCAN+rVV10": -1.72, "optB88-vdW": -1.31, "RPBE": -0.02, "range": "1.70 eV, 152% of their mean size (0.41 eV without RPBE)", "signs": "too near zero to tell"}, "clean": {"rev-vdW-DF2": -1.73, "r²SCAN+rVV10": -1.87, "optB88-vdW": -1.46, "RPBE": -0.42}}, "top_above_the_products_eV": {"covered": {"rev-vdW-DF2": 0.6, "r²SCAN+rVV10": 0.62, "optB88-vdW": 0.59, "RPBE": 0.56, "range": "0.06 eV, 10% of their mean size (0.03 eV without RPBE)"}, "clean": {"rev-vdW-DF2": 0.62, "r²SCAN+rVV10": 0.67, "optB88-vdW": 0.59, "RPBE": 0.8}}, "reaction_energy_eV": {"clean": {"rev-vdW-DF2": -0.19, "r²SCAN+rVV10": -0.28, "optB88-vdW": -0.1, "RPBE": -0.27}}, "rise_of_the_top_from_the_clean_face_eV": {"rev-vdW-DF2": 0.3, "r²SCAN+rVV10": 0.16, "optB88-vdW": 0.15, "RPBE": 0.39, "range": "0.24 eV, 96% of their mean size (0.15 eV without RPBE)", "signs": "agree"}, "entrance": "PET-MAD pressed the molecule through the layer onto the slab and lifted it off in several ways, and DFT relaxed only the highest point of the lowest one or two, with the height of its centre held and springs that keep its bonds from stretching far, which can raise it. A point whose layer then moved by over 0.8 Å is passed over, so the easiest way in may be lower. It lay 2.5 Å from the slab, and at -0.05 eV against the free molecule in rev-vdW-DF2. So no clear barrier over the gas was seen, but the potential may hide one further in. The layer moved by up to 0.7 Å in that relaxation, so a point further in may lie higher.", "rates": {"about": "By transition-state theory, at kT/h over the highest in free energy of the top and the two sides, with no tunnelling, diffusion or count of equivalent paths. Where two fragments meet, a constant is per site, and is to be multiplied by both coverages. The adsorbate's atoms vibrate harmonically on a rigid slab, with imaginary modes and those under 50 cm⁻¹ raised to that, which understates the entropy of what is loosely bound. They leave out the layer's own vibrations and the entropy of its arrangements.", "°C": [200, 300, 400], "forward": {"rev-vdW-DF2_zero_point_change_to_the_top_eV": -0.09, "rev-vdW-DF2_prefactor_over_the_top_at_300_°C_per_s": "8.1e+12", "log10_rate_constant_per_s": {"rev-vdW-DF2": [12.7, 12.8, 12.9], "r²SCAN+rVV10": [13.0, 13.1, 13.1], "optB88-vdW": [11.9, 12.2, 12.3], "RPBE": [12.3, 12.5, 12.6], "range": [1.1, 0.9, 0.8], "range_without_RPBE": [1.1, 0.9, 0.8]}}, "backward": {"rev-vdW-DF2_zero_point_change_to_the_top_eV": -0.07, "rev-vdW-DF2_prefactor_over_the_top_at_300_°C_per_s": "1.3e+13", "log10_rate_constant_per_s": {"rev-vdW-DF2": [7.4, 8.5, 9.2], "r²SCAN+rVV10": [6.9, 8.1, 8.9], "optB88-vdW": [7.5, 8.5, 9.3], "RPBE": [7.8, 8.8, 9.5], "range": [0.9, 0.7, 0.6], "range_without_RPBE": [0.6, 0.4, 0.4]}}, "from_the_gas": {"about": "Of an ideal gas that is trapped at every collision, and then either leaves or takes this step, on 15 sites a nm². It assumes a free way to where the path begins, which may be a ready hole in the layer, so the real chance may be orders of magnitude lower.", "collisions_per_site_and_s_at_10_Pa": [8400.0, 7600.0, 7000.0], "log10_chance_per_collision_if_the_way_in_is_free": {"rev-vdW-DF2": [0.0, 0.0, 0.0], "r²SCAN+rVV10": [0.0, 0.0, 0.0], "optB88-vdW": [0.0, 0.0, 0.0], "RPBE": [-6.0, -6.0, -6.0], "range": [6.0, 6.0, 6.0], "range_without_RPBE": [0.0, 0.0, 0.0]}}}, "in_rev-vdW-DF2": {"apart": {"Si3H8*": "Si to 2 Mo and 2 Si; H to 1 Mo (×2); Si to 2 Mo and 1 Si", "H*": "H to 3 Mo", "SiH3SiHSiH3*": "Si to 2 Mo and 2 Si; H to 1 Mo (×2); Si to 2 Mo and 1 Si"}, "along_the_path": {"before": {"eV_against_the_top_on_the_structures_mesh": -0.1, "parting_Si5–H7_Å": 1.69, "bonded": "Si to 2 Mo and 2 Si; H to 1 Mo (×2); Si to 2 Mo and 1 Si; H to 1 Si"}, "top": {"eV_against_the_top_on_the_structures_mesh": 0.0, "parting_Si5–H7_Å": 2.21, "bonded": "Si to 2 Mo and 2 Si; H to 1 Mo (×2); Si to 2 Mo and 1 Si; H to 1 Si"}, "after": {"eV_against_the_top_on_the_structures_mesh": -0.02, "parting_Si5–H7_Å": 2.6, "bonded": "Si to 2 Mo and 2 Si; H to 1 Mo; Si to 2 Mo and 1 Si; H to 1 Si; H to 1 Mo and 1 Si"}}, "at_the_top": {"bonds_to_the_slab_Å": {"Si1–Mo(s)": [2.59, 2.64], "Si1–Si(s)": [2.68, 2.83], "H4–Mo(s)": [1.82], "Si5–Si(s)": [2.4], "Si5–Mo(s)": [2.49, 2.53], "H6–Si(s)": [1.62], "H7–Mo(s)": [1.75]}, "own_bonds_Å": {"Si1–H2": 1.53, "Si1–H3": 1.51, "Si1–H4": 1.66, "Si1–Si5": 2.71, "Si5–H6": 1.83, "Si5–Si8": 2.35, "Si8–H9": 1.5, "Si8–H10": 1.49, "Si8–H11": 1.5}, "bader_charge_e": -1.01, "bader_charges_e": {"Si1": 1.53, "Si5": 0.16, "Si8": 2.05}, "work_function_eV": {"the_layer_alone": 3.42, "with_it": 3.84}, "wavenumbers_cm-1": "339i 77 96 155 179 194 207 218 261 287 422 470 485 499 514 567 585 651 747 785 840 895 913 919 1315 1524 1544 1763 1908 2031 2130 2145 2151", "to_the_nearest_spectators_Å": ["H4–H(l) 2.08", "H6–H(l) 2.22", "H7–H(l) 2.33"], "structure_Å": "Si1 0.00 0.00 1.45; H2 -0.01 1.22 2.37; H3 0.09 -1.11 2.46; H4 1.63 0.02 1.13; Si5 -2.31 1.41 1.30; H6 -4.04 0.86 1.41; H7 -2.72 3.55 0.99; Si8 -2.40 1.46 3.65; H9 -1.61 2.61 4.18; H10 -1.84 0.19 4.19; H11 -3.82 1.60 4.11; Mo(s) -1.54 -0.02 -0.63; Mo(s) 1.55 0.20 -0.68; Si(s) 0.05 -2.06 -0.27; Si(s) 0.04 2.25 -0.26; Mo(s) -2.40 2.98 -0.63; Si(s) -4.07 0.79 -0.20; H(l) 2.77 1.67 1.68; H(l) -3.91 -1.12 2.42; H(l) -0.58 4.16 1.69"}}, "doubts": ["Some of these results are doubtful; see the notes after them."], "notes_on_the_results": {"doubts": ["On PET-MAD 9 of 48 starts of Si3H8* on the clean face broke up, so it may split as it lands. Its state is only the lowest that stayed whole."]}, "run_times": ["a search for a fragment's layers with the learned potential PET-MAD (162 atoms): 3,865 s on 16 vCPUs (AMD EPYC).", "anneals by molecular dynamics, and relaxations with a learned potential, and not DFT (117 atoms): 123 s on one shared H100.", "relaxations with a learned potential, and not DFT (117 atoms): 2 s on one shared H100.", "rev-vdW-DF2 relaxation of a slab in our DFT code, 5 runs (117 atoms): 153 to 886 s each on 16 vCPUs (AMD EPYC, Intel Xeon).", "rev-vdW-DF2 single point on a slab in our DFT code, with a search for lower electronic states, 3 runs (117 to 128 atoms): 30 to 1,097 s each on 16 vCPUs (AMD EPYC, Intel Xeon).", "a search for a fragment's poses with the learned potential PET-MAD (83 atoms): 602 s on 16 vCPUs (AMD EPYC).", "a search for a step's saddles with the learned potential PET-MAD, 3 runs (83 to 128 atoms): 1,526 to 2,800 s each on 16 vCPUs (AMD EPYC, Intel Xeon).", "a search for a fragment's poses among spectators with the learned potential PET-MAD (128 atoms): 1,555 s on 16 vCPUs (Intel Xeon).", "rev-vdW-DF2 search for a saddle and its ends in our DFT code, with the learned potential PET-MAD choosing the steps, 2 runs (128 atoms): 792 to 2,333 s each on 16 vCPUs (AMD EPYC, Intel Xeon).", "r²SCAN+rVV10 single point on a slab in our DFT code, with a search for lower electronic states, 2 runs (117 to 128 atoms): 160 to 215 s each on 16 vCPUs (AMD EPYC).", "optB88-vdW single point on a slab in our DFT code, with a search for lower electronic states, 2 runs (117 to 128 atoms): 75 to 204 s each on 16 vCPUs (AMD EPYC, Intel Xeon).", "RPBE single point on a slab in our DFT code, with a search for lower electronic states, 2 runs (117 to 128 atoms): 36 to 63 s each on 16 vCPUs (AMD EPYC).", "rev-vdW-DF2 force constants of an adsorbate by finite differences in our DFT code, 2 runs (128 atoms): 1,077 to 1,386 s each on 16 vCPUs (Intel Xeon)."]}